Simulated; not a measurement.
{"fragment": "SiF3", "formula": "SiF3", "face": "C54-TiSi₂(131)", "about": "Part of a network of reactions for the thermal atomic layer deposition of TiSi2 on itself. The slab was cut from the crystal at rev-vdW-DF2's lattice (a = 4.805, b = 8.267, c = 8.541 Å), and is 7.5 Å thick, with its lowest 50% of atoms held and Si and Ti outermost. In rev-vdW-DF2 its surface energy is 10% above that of the lowest face that was tried, (111), at chemical potentials midway between those of the film's equilibria with its two neighbouring solids. In rev-vdW-DF2's tests of this slab with Cl, CO and an adatom, a finer k-mesh than the energies' moved an energy of adsorption by up to 0.01 eV (0.8%), a wider cell (where the site was the same) by 0.008 eV (0.5%), and more held layers by 0.01 eV (0.7%), where the percentages are of those energies' mean size. By rev-vdW-DF2's static energies this ending would take up more Si even at the film's Si-poor limit, so a lone fragment here binds to a face that would probably be partly covered. The film is taken to be this form of the crystal, though it may grow in another, or be amorphous.", "method": "Plane-wave PAW DFT. rev-vdW-DF2 made the structures and vibrations, from starts that learned potentials proposed, and r²SCAN+rVV10, optB88-vdW and RPBE are single points on those structures. optB88-vdW is close kin to rev-vdW-DF2, so their agreement shows little, and RPBE has no dispersion, so it binds large fragments too weakly. A star marks what is adsorbed. Each fragment is alone in its cell on a clean face, where a film that grows is crowded and rough. Energies are electronic, with no zero-point energy unless they say so. The slab is Ti24Si48, with its lowest 36 atoms held, in a cell of 1.11 nm² by 25 Å, with a dipole correction. Its k-mesh is 2×2 shifted for structures and 3×3 shifted for energies, which are extrapolated from a Gaussian smearing of 0.2 eV. Each energy had a search for lower electronic states. rev-vdW-DF2's also tested for a magnet, and the other methods have spin only where it found one. Free molecules and solids were relaxed in rev-vdW-DF2 too, in cells and meshes of their own, and each method has one cutoff for them and the slab. Atoms count as bonded within 1.22 times the sum of their covalent radii plus 0.1 Å, and hollows of different stacking aren't told apart. Wavenumbers are with the slab held still, so by the reduced mass the stretch of a bond to one of its atoms is too low, by up to about half where that atom is much the lighter.", "search": "The learned potential PET-MAD relaxed 112 starts, which were made by docking it at random sites. It then tried 64 changes to the lowest. Another learned potential relaxed 144 more starts. DFT relaxed 5 of the proposed structures.", "known_errors": ["Against 9 binding energies of H, O and small molecules on Ru, Rh and Ir, derived from measurements, the mean absolute error was 0.33 eV (29% of the mean size) in rev-vdW-DF2, 0.49 (43%) in r²SCAN+rVV10, 0.33 (29%) in optB88-vdW and 0.29 (25%) in RPBE. In rev-vdW-DF2, all of them were too strong. RPBE's error is mostly that of NH₃ and two alkanes, which it binds too weakly or not at all. In rev-vdW-DF2, 7 differences between them of over 0.2 eV (0.61 on average) were 25% off, and 100% had the right sign. So rev-vdW-DF2 missed our pass mark (0.2 eV and 25%, with differences under 50% off and 85% right in sign). Trends between faces are barely tested. No measured case had a halogen, a precursor or a large ligand, or was on Mo or a compound.", "A random 75 early fragments were searched again, about three times as hard and from another seed. In rev-vdW-DF2 that found a state over 0.1 eV lower (3% of a mean formation energy) in 6 of them, by at most 0.8 eV. The larger ones among them had had about 50 to 65 starts on PET-MAD, where later ones have 112."], "first_starts_that_became_something_else_on_PET-MAD": {"SiF2* + F*": 7}, "formation_energy_eV": {"reaction": "3 HF(g) + SiH4(g) → SiF3* + 3.5 H2(g)", "rev-vdW-DF2": -5.14, "r²SCAN+rVV10": -5.55, "optB88-vdW": -5.27, "RPBE": -4.1, "range": "1.45 eV, 29% of their mean size (0.41 eV without RPBE)", "signs": "agree"}, "in_rev-vdW-DF2": {"bonded": "F to 1 Ti (×2); Si to 3 Si and 2 Ti", "bonds_to_the_slab_Å": {"F1–Ti(s)": [2.17], "Si2–Si(s)": [2.47, 2.59, 2.61], "Si2–Ti(s)": [2.82, 2.92], "F3–Ti(s)": [2.12]}, "own_bonds_Å": {"F1–Si2": 1.74, "Si2–F3": 1.76, "Si2–F4": 1.62}, "bader_charge_e": -0.58, "bader_charges_e": {"F1": -0.85, "Si2": 1.95, "F3": -0.84, "F4": -0.85}, "work_function_eV": {"clean": 4.38, "with_it": 4.97}, "d_band_centre_of_the_bonded_atoms_when_clean_eV": 0.95, "largest_move_of_a_slab_atom_Å": 0.16, "wavenumbers_cm-1": "95 117 122 156 219 231 243 327 421 516 542 800", "poses_and_their_eV_above_it_on_the_structures_mesh": [["F to 1 Ti (×2); Si to 3 Si and 2 Ti", 0.0], ["Si to 2 Ti; F to 1 Ti", 0.08], ["F to 1 Ti; Si to 2 Ti", 0.08], ["F to 1 Ti (×2); Si to 2 Si and 2 Ti", 0.15], ["F to 1 Ti; Si to 1 Si and 1 Ti", 0.33]], "structure_Å": "F1 0.00 0.00 1.93; Si2 -1.62 -0.16 1.31; F3 -1.97 -1.77 1.92; F4 -2.36 0.53 2.57; Ti(s) 0.89 0.66 0.06; Si(s) -0.53 -1.32 -0.75; Si(s) -3.42 -0.10 -0.57; Si(s) -1.65 1.86 -0.12; Ti(s) -2.65 -2.46 0.04"}, "run_times": ["a search for a fragment's poses with the learned potential PET-MAD (76 atoms): 543 s on 16 vCPUs (Intel Xeon).", "relaxations with a learned potential, and not DFT (76 atoms): 16 s on one shared H100.", "rev-vdW-DF2 relaxation of a slab, 6 runs (72 to 76 atoms): 31 to 175 s each on 16 vCPUs (AMD EPYC, Intel Xeon).", "rev-vdW-DF2 single point on a slab, with a search for lower electronic states, 4 runs (72 to 76 atoms): 14 to 344 s each on 16 vCPUs (AMD EPYC).", "r²SCAN+rVV10 single point on a slab, with a search for lower electronic states, 2 runs (72 to 76 atoms): 104 to 314 s each on 16 vCPUs (AMD EPYC, Intel Xeon).", "optB88-vdW single point on a slab, with a search for lower electronic states, 2 runs (72 to 76 atoms): 31 to 47 s each on 16 vCPUs (AMD EPYC).", "RPBE single point on a slab, with a search for lower electronic states, 2 runs (72 to 76 atoms): 28 to 40 s each on 16 vCPUs (AMD EPYC, Intel Xeon).", "rev-vdW-DF2 force constants of an adsorbate by finite differences in the DFT code (76 atoms): 296 s on 16 vCPUs (AMD EPYC)."]}